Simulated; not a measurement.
{"formula": "Hf2ZrPd9", "space_group": "P4/mmm", "property": "plasma frequency and Fermi velocity", "method": {"name": "r²SCAN", "program": "The DFT code and BoltzTraP2 26.3.1", "known_error": "In our tests on 28 metals, its plasma frequencies missed the measured ones by 13% in the median and were mostly too high, most of all in the magnets Fe and FeSn, at 1.7 and 2.6 times the measured."}, "notes": ["BoltzTraP2 interpolated the bands from 702 irreducible k-points. The sums over the Fermi surface are at 300 K, without spin–orbit coupling. The plasma frequency is Drude's, unscreened. All electrons are taken to have one mean free path λ, which isn't calculated. Correlations that make electrons heavier are left out."], "values": {"plasma_frequency_eV": 2.31, "rms_fermi_velocity_1e5_m_per_s": 3.99, "resistivity_times_mean_free_path_1e-16_ohm_m2": 48.9, "lowest_plasma_frequency_eV": 1.77, "highest_plasma_frequency_eV": 2.54, "resistivity_times_mean_free_path_along_best_axis_1e-16_ohm_m2": 44.8, "resistivity_times_mean_free_path_along_worst_axis_1e-16_ohm_m2": 60.0}, "structure": {"cell": {"a": 3.986, "c": 11.963}, "sites": [["Hf", "2g", 0, 0, 0.3335], ["Zr", "1a", 0, 0, 0], ["Pd", "1c", 0.5, 0.5, 0], ["Pd", "2e", 0, 0.5, 0.5], ["Pd", "2h", 0.5, 0.5, 0.3339], ["Pd", "4i", 0, 0.5, 0.1678]], "relaxed_in": "r²SCAN", "starting_structure": "a calculated one from the Alexandria database"}, "ground_state": {"method": "r²SCAN", "program": "dft", "energy_above_hull_meV_per_atom": 20, "magnetic_order": "none"}, "notes_on_the_results": {"notes": ["The plasma frequency is 2.54 eV in the ab plane and 1.77 along c, with a root mean square of 2.31. On their own k-mesh, these sums have 0.20 states per eV and atom at the Fermi level.", "The resistivity times λ is 44.8 × 10⁻¹⁶ Ω m² in the ab plane and 60.0 along c, with a harmonic mean of 48.9."]}, "run_times": {"this_property": ["r²SCAN single point with band energies (12 atoms, 256 k-points, bands at 50 k-points): 28 s on 4 vCPUs (AMD EPYC).", "r²SCAN single point with band energies, 6 runs (12 atoms, 256 k-points): from 13 s (bands at 126 k-points) to 44 s (bands at 320 k-points) on 16 vCPUs, summing to 2.6 min.", "BoltzTraP2, band interpolation and Boltzmann transport, 4 runs (12 atoms, 8 bands): from 15 s (270 irreducible k-points) to 22 s (50 irreducible k-points) on 4 vCPUs (AMD EPYC), summing to 73 s.", "Together these used 48 vCPU-minutes."]}}